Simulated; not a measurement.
{"film": "RuSi", "face": "CsCl-type RuSi(110)", "precursor": "Ru3(CO)12", "co_reactants": ["SiH3CH3"], "about": "A calculated cycle of thermal atomic layer deposition (ALD), in growth on one face of the film itself, so it says nothing of nucleation on another material. Its values are calculated, and use a measurement only where they say so. The precursor and the process may never have been tried, and volatility wasn't calculated. * marks an adsorbed species, (g) a gas and (s) a solid. Formulas show which atoms are joined, and no multiple bonds.", "caveat": "In rev-vdW-DF2's tests of this slab with Cl, CO and an adatom, a finer k-mesh than the energies' moved an energy of adsorption by up to 0.03 eV (1.5%), a wider cell (where the site was the same) by 0.02 eV (1.1%), and more held layers by 0.04 eV (2.2%), where the percentages are of those energies' mean size. The film is taken to be this form of the crystal, though it may grow in another, or be amorphous.", "series": ["Thermal ALD on CsCl-type RuSi(110) with SiH3CH3, in which the metal's precursor changes", "Thermal ALD on CsCl-type RuSi(110) from Ru3(CO)12, in which the co-reactant changes", "Thermal ALD from Ru3(CO)12 and SiH3CH3, in which the film or its face changes"], "conditions": "Ru3(CO)12 at 10 Pa for 2 s, then SiH3CH3 at 100 Pa for 10 s, each followed by 5 s in vacuum. Single Ru(CO)4 units are in equilibrium with larger molecules, which are taken to land as such units with no barrier.", "method": {"slab": "The slab was cut from the crystal at rev-vdW-DF2's lattice (a = 2.931 Å), and is 6.3 Å thick, with its lowest 50% of atoms held and Ru and Si outermost. In rev-vdW-DF2 it had the lowest surface energy of 8 endings of 5 low-index faces that aren't polar, each in its smallest cell, at chemical potentials midway between those of the film's equilibria with its two neighbouring solids.", "dft": "Plane-wave PAW DFT in our DFT code. Each adsorbed fragment and each step was calculated alone on a slab about 11 to 14 Å wide. Learned potentials proposed poses and paths, and rev-vdW-DF2 gave the structures and the adsorbates' harmonic vibrations. r²SCAN+rVV10, optB88-vdW and RPBE are single points on those. optB88-vdW is close kin to rev-vdW-DF2, so their agreement shows little. RPBE has no dispersion, and can leave a molecule unbound on those structures, which acts as a false barrier to its landing, so its kinetics means little for bulky precursors.", "network": "The steps were listed by rule: the loss of each ligand, the scissions of small fragments, chosen transfers of H and of ligands, and the ways to volatile products. A step outside that list may be faster. A metal complex or silane that any of our cycles doses is taken only in the pose in which it lands, even where a step makes it on the face. Some have a form that is lower by 0.2 to about 2 eV, so such a step can be far too slow. No step here joins C* to C2*, which can matter. ", "rates": "Harmonic transition-state theory, on the adsorbates' own modes less a saddle's lowest, with those under 50 cm⁻¹ raised to that, and ideal gases with their full entropy. There's no tunnelling, and equivalent paths count once. Diffusion and a molecule's landing in its adsorbed state are assumed to have no barrier. An atom joins or leaves a solid, with no barrier, as a bare adatom. On a flat face a lone one usually lies well above the solid, so the last ligand may leave more easily at a real step or island. A metal atom can also do so with one of the face's O, as at a kink, and in a further run with one halogen. Either can give etching, which may or may not be real. Where DFT's layers of a compound film's own elements, or of Al or Zn, gather into islands, atoms also pass straight between those and the solids, which can speed etching as well as growth, though a step's values are a lone adatom's. Other atoms first have to leave theirs.", "simulation": "Our own mean-field rate equations, with 15 sites a nm² and nothing fitted to measurements, ran from the clean face for up to 100 cycles. Residues can go on building up for thousands, so even a growth that isn't marked as still changing may later fall, or stop. By-products never return, one with a metal, Si or B but no C or H leaves no faster than its vapour pressure in that functional allows (where it isn't also a reactant, and the calculated solids and 100 Pa of O2 can make it up; RPBE's is often many powers of ten above the others', and can give false etching), and the face keeps its structure. In a cycle, residues stay on top and block the face, and a solid that their chemical potentials favour is only noted. The precursor was also run by itself, on the steps that all its cycles on this face share, and once more with its metal's carbides, nitrides, oxides and phosphides free to grow and one atomic layer of the film within reach. Any carbon of its own can also become graphite, with no barrier, in a third such run, and in no other. In those three its own O, and its N except on a nitride, are crowded as its other fragments are. No other solid has a surface of its own, so the model can miss the growth of an oxide that ends a real window. The cycles ended sooner only where they repeated exactly, or were very slow to integrate. Any others are marked as still changing if their deposit varied by over 5% plus 0.005 atoms a nm² in the last 30, unless they swing. A swing's mean can depend on the time steps. The metal and each calculated compound of the film's two elements can grow, with no barrier to nucleation or to mixing, though a bare metal atom reaches a compound only through its pure solid, and one atomic layer of the earlier film can react in each cycle, or in the whole of a reactant's run by itself. Many windows rest on that depth. Si or B that nothing takes up stays adsorbed, so its dose limits itself by assumption. Bare foreign adatoms that are under 1e-20 a site name no solid, unless the face also holds islands of them, or bare carbon chains.", "crowding": "A fragment's binding weakens as in DFT's layers of it, or of one with the same two or more atoms other than H, and steeply beyond the densest, which a small cell can make too sharp for a large ligand. Any other, and NH3, is raised by the layer's spreading pressure times its van der Waals footprint, and if it's volatile by at most its binding. Any attraction in DFT's layers is left out, unless single atoms gather into islands. A gas with a calculated vapour pressure counts as volatile above 1e-4 Pa, a sharp switch that can itself start or stop the growth. Only this cycle's own layers lend their curves, so another cycle on this face may crowd the same fragment differently. A molecule that may lie on top of the layer takes almost no room, so one that evaporates slowly can pile up past a layer. A metal complex's saddle is raised as its reactants are, and any other by the mean of its two sides. There are no hydrogen bonds between unlike species, so NH3 and H2O are hindered too much. In 5678 of our rev-vdW-DF2 calculations of a fragment or a saddle in a layer of another, made after this rule was chosen, the mean rise was 0.52 eV, and 0.80 eV by this rule, whose mean error was 0.50 eV (77% of the rises' mean size). 40% of those layers were of O, CO, Cl or F, and 75% on pure metals. A full layer can jam, since a step's products need their whole size in it, which can give a false lack of growth. Growth can be very sensitive to those sizes: making one residue 7% smaller cut one cycle's a hundredfold, and giving fragments that differ only in H their own sizes, in place of one, moved some onsets by over 200 K, in several functionals alike. The model also assumes that H crowds only H, that bare metal atoms crowd only each other, that a co-reactant's own O, N, halogen, Si, B, Al or Zn species crowd only each other (but for O beside a halide or oxide precursor), and that all the rest crowd each other. In DFT's layers those groups do crowd each other. The assumption stands in for a real layer's defects and for reactions on top of it, so the groups' amounts can add up to more than a real face holds. One further run has a single group."}, "checks_against_measurements": ["This model missed our pass mark against published processes (70% of each outcome right, and temperatures within 50 K, better than guessing their median and 75% in order). So did an earlier version, whose cases guided its changes. It ran at its own doses, on flat faces, and is fitted to no case, but wasn't built blind to any. Growth counted, self-limited or not, at any temperature that the paper tried, unless one foreign solid stayed favoured. The figures are rev-vdW-DF2's. Its new cases are too few for a pass. Of 6 processes that grew the metal, it grew it in 3, but all of those are just old cases with one more dose. In 6 that grew an oxide or a nitride, it grew no metal, but nothing else either. For 7 precursors, its temperatures of decomposition were a mean 219 K from the published ones (42% of the absolute temperature; +162 K with its sign), or 120 K (23%; +40 K) if their carbon can become graphite, against 85 K for guessing their median. Many of the published ones are only upper bounds, and one is disputed. On the old cases, which are no test of the changes, it grew the metal in 19 of the 24 that did (RPBE in 4, and rev-vdW-DF2 in 2 if every adsorbate crowds every other), and wrongly in 3 of the 11 that didn't. It was off by 78 K (16%; +58 K) in 18 lowest reported temperatures of growth, against 47 K for guessing, and by 267 K (50%; +255 K) in 8 of decomposition, or 126 K (24%; +37 K) with graphite, against 86 K. Temperatures outside 50 to 650 °C count as those ends, and without graphite 9 of the 15 precursors didn't decompose below 650 °C. Most of the processes that grew the metal burn the ligands of Ru, Rh or Ir, and none confirms the model's growth from a chloride, or of a silicide or an aluminide.", "Against the tabulated enthalpies of 26 whole reactions of 12 precursors (halides, carbonyls and RuO₄), for each molecule of precursor, the mean absolute error was 1.57 eV (47% of the mean size) in rev-vdW-DF2, 1.59 (47%) in r²SCAN+rVV10, 1.94 (57%) in optB88-vdW and 1.76 (52%) in RPBE. Every one was too far uphill in every method, so the methods' spread doesn't show this error. VASP repeated three of them in all but RPBE, and was a further 0.05 to 0.36 eV uphill (2% to 13% of the error). In rev-vdW-DF2, 93 differences between them of over 0.3 eV (5.1 on average) were 15% off, and 95% had the right sign. So rev-vdW-DF2 missed our pass mark (0.5 eV and 15%). For 3 that burn two precursors' ligands, the mean absolute error was 5.53 eV (8.9% of the mean size) in rev-vdW-DF2, 4.46 (7.1%) in r²SCAN+rVV10, 5.67 (9.1%) in optB88-vdW and 4.88 (7.8%) in RPBE. So rev-vdW-DF2 missed our pass mark (the same).", "Against 15 barriers of small molecules on Ru, Rh, Ir and NiAl, derived from measurements (three are those of functionals that match molecular beams, one of them RPBE), the mean absolute error was 0.41 eV (46% of the mean size) in rev-vdW-DF2, 0.50 (55%) in r²SCAN+rVV10, 0.35 (39%) in optB88-vdW and 0.16 (18%) in RPBE. On average rev-vdW-DF2 put the 7 from the gas 0.56 eV (77%) too low, the 5 splittings on the surface 0.29 eV (31%) too low and the 3 recombinations 0.28 eV (22%) too high. In rev-vdW-DF2, 29 differences between them of over 0.2 eV (0.87 on average) were 58% off, and 86% had the right sign. So rev-vdW-DF2 missed our pass mark (0.2 eV and 25%, with differences under 50% off and 85% right in sign). RPBE met it. Trends between faces are barely tested. No measured case had a halogen, a precursor or a large ligand, or was on Mo or a silicide.", "Against 9 binding energies of H, O and small molecules on Ru, Rh and Ir, derived from measurements, the mean absolute error was 0.33 eV (29% of the mean size) in rev-vdW-DF2, 0.49 (43%) in r²SCAN+rVV10, 0.33 (29%) in optB88-vdW and 0.29 (25%) in RPBE. In rev-vdW-DF2, all of them were too strong. RPBE's error is mostly that of NH₃ and two alkanes, which it binds too weakly or not at all. In rev-vdW-DF2, 7 differences between them of over 0.2 eV (0.61 on average) were 25% off, and 100% had the right sign. So rev-vdW-DF2 missed our pass mark (0.2 eV and 25%, with differences under 50% off and 85% right in sign). Trends between faces are barely tested. No measured case had a halogen, a precursor or a large ligand, or was on Mo or a compound."], "this_network": {"fragments": 45, "steps": {"with a saddle": 65, "with no saddle on their lowest proposed path": 2, "with an estimated top": 1}, "layers": 14}, "how_steps_are_given": "Each functional's list is the reaction energy and the barrier (electronic, in eV), and log10 of the rate constant per second at 200, 300 and 400 °C. All are for the bare face, and count from reactants that lie apart, so crowding changes them. A rate is the constant times each reactant's coverage, and a landing's is for one site at its dose's pressure. The bonds and the prefactor are rev-vdW-DF2's, and the prefactor goes with the electronic barrier at 300 °C. The lists of fastest steps rank only scissions, chosen transfers and desorption, and not additions or most other reverse steps, which may be faster.", "cycle": {"simulation": "rev-vdW-DF2's at 100 °C", "outcome": "unlimited growth, off the film's composition, with solid C favoured", "its last cycle's balance for each Ru atom, to two figures, without traces but with side reactions, which an endless supply of gas can make huge": "0.33 Ru3(CO)12(g) → 0.97 Ru(s) + 4 CO(g) + 0.058 H2(g)", "route": "One closed route along that cycle's net flows, for one unit of Ru. Others run beside it, so its net reaction needn't be the balance. On balance this route takes up no SiH3CH3.", "net": {"reaction": "1/3 Ru3(CO)12(g) → Ru(s) + 4 CO(g)", "electronic energy, and free energy at 200, 300 and 400 °C with each gas at 1 bar, in eV": {"rev-vdW-DF2": [3.2, 0.4, -0.13, -0.66], "r²SCAN+rVV10": [3.44, 0.64, 0.11, -0.41], "optB88-vdW": [3.18, 0.38, -0.15, -0.68], "RPBE": [2.75, -0.05, -0.58, -1.11]}, "agreement": "The functionals disagree on the sign at 300 °C, where they differ by up to 0.69 eV, or 285% of its mean size.", "by_other_methods": {"about": "Enthalpy at 298 K, partly from measurement. The gases and the solid's free atoms are in each method, in Gaussians, with rev-vdW-DF2's vibrations. The atoms condense by their elements' measured enthalpies of sublimation (CRC Handbook, 2000), and a compound forms from its elements in rev-vdW-DF2. It has no spin–orbit coupling, whose lowering of a heavy atom would put deposition further downhill. No rate or simulation uses it. Against the tabulated enthalpies of 12 reductions of gaseous halides and oxides by H₂, the mean absolute error was 0.46 eV (20% of the mean size) in ωB97M-V, 0.55 (23%) in ωB97M(2) and 0.35 (15%) in CCSD(T). So ωB97M-V missed our pass mark (0.5 eV and 15%). On the 26 reactions by which the slabs' methods were checked, the mean absolute error was 0.72 eV (21% of the mean size) in ωB97M-V, 0.85 (25%) in ωB97M(2) and 0.32 (9.4%) in CCSD(T). On the 3 that burn ligands, the mean absolute error was 1.68 eV (2.7% of the mean size) in ωB97M-V, 1.68 (2.7%) in ωB97M(2) and 0.32 (2.1%) in CCSD(T) (on the 1 that gave a value). No scored case had Rh or Ir.", "enthalpy_at_25_°C_eV": {"ωB97M-V": 1.38, "ωB97M(2)": 2.49}}}, "doses": [{"dose": "Ru3(CO)12", "sum": "1/3 Ru3(CO)12(g) → Ru(s) + 4 CO(g)", "steps": [{"step": "Ru3(CO)12(g) → 3 Ru(CO)4*", "times": "1/3", "rev-vdW-DF2": [-6.36, 0.0, 3.5, 3.4, 1.7], "r²SCAN+rVV10": [-6.92, 0.0, 3.5, 3.5, 3.3], "optB88-vdW": [-6.05, 0.0, 3.5, 3.4, 1.8], "RPBE": [-3.38, 0.0, -3.2, -6.9, -9.4]}, {"step": "Ru(CO)4* → Ru(CO)3* + CO*, with no saddle by assumption", "note": "Many starts of Ru(CO)4* fell apart as they relaxed on the learned potential PET-MAD, so the simulation lets it split and rejoin with no saddle, beside any path that has one. DFT didn't test that.", "reaction_energy_eV": {"rev-vdW-DF2": -0.4, "r²SCAN+rVV10": -0.4, "optB88-vdW": -0.38, "RPBE": -0.4}}, {"step": "Ru(CO)3* → Ru(CO)2* + CO*", "rev-vdW-DF2": [-0.2, 0.63, 5.8, 7.0, 7.9], "r²SCAN+rVV10": [-0.27, 0.64, 5.7, 6.9, 7.8], "optB88-vdW": [-0.19, 0.58, 6.4, 7.5, 8.3], "RPBE": [-0.26, 0.46, 7.6, 8.5, 9.2], "bonds_at_the_saddle": "Ru–C 2.52 Å", "log10_prefactor": 12.6}, {"step": "Ru(CO)2* → Ru(CO)* + CO*", "rev-vdW-DF2": [0.44, 0.69, 5.6, 6.9, 7.8], "r²SCAN+rVV10": [0.44, 0.71, 5.4, 6.7, 7.6], "optB88-vdW": [0.41, 0.7, 5.5, 6.8, 7.7], "RPBE": [0.29, 0.77, 4.8, 6.2, 7.2], "bonds_at_the_saddle": "Ru–C 2.29 Å", "log10_prefactor": 13.0}, {"step": "Ru(CO)* → Ru* + CO*", "rev-vdW-DF2": [0.25, 0.47, 7.4, 8.2, 8.8], "r²SCAN+rVV10": [0.13, 0.52, 6.9, 7.8, 8.5], "optB88-vdW": [0.26, 0.52, 6.9, 7.8, 8.5], "RPBE": [0.28, 0.7, 5.0, 6.3, 7.1], "bonds_at_the_saddle": "Ru–C 2.37 Å", "log10_prefactor": 12.4}, {"step": "CO* → CO(g)", "times": "4", "rev-vdW-DF2": [1.77, 1.77, -2.3, 0.8, 3.0], "r²SCAN+rVV10": [1.87, 1.87, -3.4, -0.1, 2.2], "optB88-vdW": [1.72, 1.72, -1.7, 1.3, 3.4], "RPBE": [1.4, 1.4, 1.7, 4.1, 5.7], "log10_prefactor": 16.4}, {"step": "Ru* → Ru(s)", "reaction_energy_eV": {"rev-vdW-DF2": -1.86, "r²SCAN+rVV10": -1.65, "optB88-vdW": -1.77, "RPBE": -1.63}}]}]}, "competing_reactions": {"fastest_steps_of_each_reactant_and_ligand": {"Ru(CO)4*": [{"step": "Ru(CO)4* → Ru(CO)3* + CO*, with no saddle by assumption", "values": "as above"}, {"step": "Ru(CO)4* → Ru(CO)3* + CO*", "note": "Its lowest proposed path had no saddle. Any further barrier is the height of a pose on that path over the lowest one.", "rev-vdW-DF2": [-0.4, 0.32, 9.9, 10.6, 11.0], "r²SCAN+rVV10": [-0.4, 0.38, 9.2, 10.0, 10.6], "optB88-vdW": [-0.38, 0.3, 10.1, 10.7, 11.2], "RPBE": [-0.4, 0.29, 10.2, 10.8, 11.2], "log10_prefactor": 13.4}, {"step": "Ru(CO)4* → Ru(CO)4(g)", "rev-vdW-DF2": [3.34, 3.34, -16.8, -10.8, -6.5], "r²SCAN+rVV10": [3.69, 3.69, -20.6, -13.9, -9.2], "optB88-vdW": [3.24, 3.24, -15.7, -9.9, -5.8], "RPBE": [1.85, 1.85, -0.9, 2.4, 4.6], "log10_prefactor": 18.6}], "SiH3CH3*": [{"step": "SiH3CH3* → SiH2CH3* + H*, with no saddle by assumption", "note": "Many starts of SiH3CH3* fell apart as they relaxed on the learned potential PET-MAD, so the simulation lets it split and rejoin with no saddle, beside any path that has one. DFT didn't test that.", "reaction_energy_eV": {"rev-vdW-DF2": 0.02, "r²SCAN+rVV10": 0.06, "optB88-vdW": -0.01, "RPBE": 0.04}}, {"step": "SiH3CH3* → SiH2CH3* + H*", "rev-vdW-DF2": [0.02, 0.36, 10.0, 10.6, 11.1], "r²SCAN+rVV10": [0.06, 0.45, 9.1, 9.9, 10.4], "optB88-vdW": [-0.01, 0.36, 10.0, 10.6, 11.1], "RPBE": [0.04, 0.4, 9.5, 10.2, 10.7], "bonds_at_the_saddle": "Si–H 3.26 Å", "log10_prefactor": 13.8}, {"step": "SiH3CH3* → SiH3CH3(g)", "rev-vdW-DF2": [1.65, 1.65, -0.8, 2.2, 4.2], "r²SCAN+rVV10": [1.86, 1.86, -3.0, 0.4, 2.7], "optB88-vdW": [1.47, 1.47, 1.2, 3.8, 5.6], "RPBE": [0.89, 0.89, 7.3, 8.9, 10.0], "log10_prefactor": 16.7}], "CO*": [{"step": "CO* → CO(g)", "values": "as above"}, {"step": "CO* → C* + O*", "rev-vdW-DF2": [0.97, 2.82, -17.4, -12.3, -8.6], "r²SCAN+rVV10": [0.8, 2.87, -17.9, -12.6, -9.0], "optB88-vdW": [0.95, 2.78, -16.9, -11.9, -8.3], "RPBE": [1.68, 3.33, -22.9, -16.8, -12.5], "bonds_at_the_saddle": "C–O 1.84 Å", "log10_prefactor": 12.5}]}, "the_precursor_alone": {"about": "One dose and purge of the precursor on the clean face at 400 °C, in rev-vdW-DF2's simulation.", "gases_given_off_less_taken_up_per_nm2": {"CO(g)": 560000, "Ru(CO)4(g)": -140000, "Ru3(CO)12(g)": -1600}, "left_on_each_nm2": {}, "one_of_its_routes": "Ru(CO)4(g) → Ru(s) + 4 CO(g)", "steps": [{"step": "Ru(CO)4(g) → Ru(CO)4*", "rev-vdW-DF2": [-3.34, 0.0, 0.7, 2.8, 3.7], "r²SCAN+rVV10": [-3.69, 0.0, -1.1, 1.3, 2.9], "optB88-vdW": [-3.24, 0.0, 0.6, 2.7, 3.7], "RPBE": [-1.85, 0.0, 3.7, 3.7, 3.7]}, {"step": "Ru(CO)4* → Ru(CO)3* + CO*, with no saddle by assumption", "values": "as above"}, {"step": "Ru(CO)3* → Ru(CO)2* + CO*", "values": "as above"}, {"step": "Ru(CO)2* → Ru(CO)* + CO*", "values": "as above"}, {"step": "Ru(CO)* → Ru* + CO*", "values": "as above"}, {"step": "CO* → CO(g)", "times": "4", "values": "as above"}, {"step": "Ru* → Ru(s)", "values": "as above"}]}, "by_thermodynamics": {"about": "Each reactant's most favourable overall reaction by itself or with the film, whatever its rate, among the calculated solids and this network's gases, by rev-vdW-DF2's free energy at 300 °C.", "Ru3(CO)12": {"reaction": "6 RuSi(s) + Ru3(CO)12(g) → 6 SiO2(s) + 9 Ru(s) + 12 C(s)", "electronic energy, and free energy at 200, 300 and 400 °C with each gas at 1 bar, in eV": {"rev-vdW-DF2": [-27.59, -24.07, -23.39, -22.7], "r²SCAN+rVV10": [-29.82, -26.29, -25.62, -24.93], "optB88-vdW": [-29.48, -25.96, -25.29, -24.59], "RPBE": [-20.37, -16.85, -16.18, -15.48]}, "agreement": "The functionals agree on the sign at 300 °C, where they differ by up to 9.44 eV, or 42% of its mean size."}, "SiH3CH3": {"reaction": "2 RuSi(s) + SiH3CH3(g) → Ru2Si3(s) + H2(g) + CH4(g)", "electronic energy, and free energy at 200, 300 and 400 °C with each gas at 1 bar, in eV": {"rev-vdW-DF2": [-1.07, -1.46, -1.54, -1.63], "r²SCAN+rVV10": [-0.93, -1.32, -1.41, -1.49], "optB88-vdW": [-1.06, -1.45, -1.53, -1.62], "RPBE": [-0.89, -1.28, -1.36, -1.45]}, "agreement": "The functionals agree on the sign at 300 °C, where they differ by up to 0.18 eV, or 12% of its mean size."}}, "decomposition_in_the_gas": {"method": "Single points in Gaussian bases in our DFT code, on PBE0-D3(BJ) structures, for the single steps that a search with the learned potential OrbMol-v2 found likeliest. Saddles have transition-state theory's rates, and bonds that break without one a ceiling, from rejoining at every collision. The rates are for 10 Pa of the vapour in 100 Pa of N2, and are forward ones alone, so less is lost where the products rejoin. Surfaces, chains and routes of several steps aren't counted, and can be far faster. Against 5 measured rates of silanes' and aluminium alkyls' eliminations at high pressure, the rates were off by a mean factor of 18.1 in ωB97M-V, 19.8 in PBE0-D3(BJ) and 86.0 in r²SCAN-D4. As free-energy barriers, in ωB97M-V, 8 differences between them of over 0.2 eV (0.68 on average) were 29% off, and 100% had the right sign. So ωB97M-V missed our pass mark (tenfold, with differences under 50% off and 85% right in sign). No transition metal's rate was checked, nor the slowing at low pressure. These rates aren't in the simulation.", "Ru3(CO)12": {"fastest_at_400_°C": "Ru(CO)4 → Ru(CO)3 + CO", "log10 of a ceiling on the calculated channels' forward rate per second at 200, 300 and 400 °C": {"ωB97M-V": [-1.8, 1.8, 3.9], "PBE0-D3(BJ)": [0.5, 3.7, 4.4], "r²SCAN-D4": [1.1, 4.1, 5.3], "ωB97M(2)": [-1.0, 2.4, 4.8]}, "notes_on_the_results": {"doubts": ["The splitting of Ru3(CO)12 isn't counted as decomposition. In ωB97M-V, under 0.1% of the formula units in 10 Pa are single Ru(CO)4 at 100 °C, and 94.7% at 400 °C. The total lacks their reactions with each other, and the oligomers' own channels, but for a neutral ligand's loss."]}}, "SiH3CH3": {"fastest_at_400_°C": "SiH3CH3 → SiHCH3 + H2", "doubts": ["This molecule is one of the check's. At 915 °C and high pressure, ωB97M-V's rate for single molecules is 1.8 times too slow."], "log10 of the calculated channels' forward rate per second at 200, 300 and 400 °C": {"ωB97M-V": [-14.1, -9.2, -5.7], "PBE0-D3(BJ)": [-12.9, -8.2, -4.9], "r²SCAN-D4": [-12.6, -7.9, -4.7], "ωB97M(2)": [-15.1, -10.0, -6.4], "CCSD(T)": [-14.6, -9.5, -6.0]}}}}, "simulated_growth": {"about": "Simulated every 25 °C. Growth is the metal's atoms a nm² in the last cycle, and counts from 0.15. It's unlimited, as in chemical vapour deposition, if it's over 30 or if a dose of the precursor by itself still deposits over a quarter as much after 200 to 1,900 s of it, on the shared steps, which lack any traps or routes that this cycle's add. That deposit may then still be changing, by tenfold or more. What one reactant deposits otherwise is named at about that share, and etching is a net loss of the metal. Such rates assume an endless supply of gas. Self-limited growth needn't be saturated, since the cycle may clear the residues that stop a reactant by itself. A window is where growth is self-limited, the metal's share of the deposit is within 9 at.% of the film's, the precursor doesn't go on depositing with its residues, and no foreign solid is named. One is named only if it's favoured at the end of every dose (in unlimited growth, of the precursor's), among the elements and the incomplete set of compounds, nearly all binary, that were calculated. The face also has to hold over one atom a nm² of each of its foreign elements, even if only in whole ligands, so a solid may be favoured within a window too. Of several, the one that gains most for each of its atoms is named, though another may be more stable. All four functionals put every checked deposition from a halide, a carbonyl or RuO4 too far uphill, by about half of its enthalpy's mean size, so a lack of growth, or etching, may be false even where they agree.", "doubt": "At 600 to 625 °C in RPBE the deposit's ratio of Si to Ru is over an eighth off 1, so some or all of it is another silicide or the metal, though it counts as RuSi. Any metal from the precursor by itself grows at this compound face's rates, though it would soon cover the face, so such growth may be false. The precursor's carbon has no sink in the model's main runs, so any that stays shuts the face, and limits the growth by assumption. A lack of deposition by the precursor alone, or a window's upper end, is therefore no sign that it's stable. In the other limit, if its carbon can also become graphite with no barrier, which may be too easy, the precursor alone first goes on depositing at 100 °C in rev-vdW-DF2. Only bare C atoms and chains become graphite, so any other fragments can jam the face, and delay that by over 100 K.", "rev-vdW-DF2": {"outcomes": {"50 to 75 °C": "no growth of RuSi, with solid C favoured", "100 to 425 °C": "unlimited growth, off the film's composition, with solid C favoured", "450 °C": "unlimited growth, with solid C favoured", "475 to 650 °C": "unlimited growth, off the film's composition, with solid C favoured"}, "°C": [100, 150, 200, 250, 300, 350, 400], "Ru in a cycle": [0.62, 9.4, 210, 3300, 33000, 180000, 140000], "Si in a cycle": [0.014, 0.19, 5.0, 79, 790, 5400, 28000], "Ru from the precursor alone, with no sink for its carbon": [0.4, 19, 460, 6400, 57000, 190000, 140000], "Ru from the precursor alone, if its residues can form solids, and its carbon graphite, with no barrier": [0.4, 19, 460, 6400, 57000, 190000, 140000], "C left in broken ligands by its first dose": [0, 0, 0, 0, 0, 0, 0], "at_75_°C_where_the_cycles_give_no_growth": {"left_on_each_nm2": {"SiCH3*": 6.5, "Ru(CO)2*": 1.9, "Ru(CO)3*": 1.4, "CO*": 0.074}, "most_limiting_step": "CO* → CO(g), in the dose and purge of Ru3(CO)12. Its barrier on the bare face is 1.77 eV. Made ten times faster both ways, it raises the growth a few cycles later from 0.049 to 0.2, the most of 4 tried that pile up no residue. Over the last 20 of 200 more cycles the mean growth is 0.2 with that haste, and 0.05 without."}}, "r²SCAN+rVV10": {"outcomes": {"50 to 100 °C": "no growth of RuSi, with solid C favoured", "125 to 525 °C": "unlimited growth, off the film's composition, with solid C favoured", "550 °C": "unlimited growth, with solid C favoured", "575 to 650 °C": "unlimited growth, off the film's composition, with solid C favoured"}, "°C": [100, 150, 200, 250, 300, 350, 400], "Ru in a cycle": [0.11, 5.1, 56, 950, 9600, 68000, 220000], "Si in a cycle": [0, 0.028, 0.26, 4.2, 44, 370, 2300], "Ru from the precursor alone, with no sink for its carbon": [0.064, 4.5, 110, 1700, 17000, 110000, 220000], "Ru from the precursor alone, if its residues can form solids, and its carbon graphite, with no barrier": [0.064, 4.5, 110, 1700, 17000, 110000, 220000], "C left in broken ligands by its first dose": [0, 0, 0, 0, 0, 0, 0], "at_100_°C_where_the_cycles_give_no_growth": {"left_on_each_nm2": {"SiCH3*": 6.5, "Ru(CO)2*": 3.1, "Ru(CO)3*": 0.32, "CO*": 0.21}, "most_limiting_step": "CO* → CO(g), in the dose and purge of Ru3(CO)12. Its barrier on the bare face is 1.87 eV. Made ten times faster both ways, it raises the growth a few cycles later from 0.11 to 0.4, the most of 4 tried that pile up no residue. Over the last 20 of 200 more cycles the mean growth is 0.39 with that haste, and 0.11 without."}}, "optB88-vdW": {"outcomes": {"50 to 75 °C": "no growth of RuSi, with solid C favoured", "100 to 400 °C": "unlimited growth, off the film's composition, with solid C favoured", "425 to 450 °C": "unlimited growth, with solid C favoured", "475 to 650 °C": "unlimited growth, off the film's composition, with solid C favoured"}, "°C": [100, 150, 200, 250, 300, 350, 400], "Ru in a cycle": [1.1, 22, 470, 4500, 37000, 200000, 140000], "Si in a cycle": [0.021, 0.32, 8.6, 140, 1300, 9100, 47000], "Ru from the precursor alone, with no sink for its carbon": [0.65, 29, 650, 8700, 74000, 200000, 140000], "Ru from the precursor alone, if its residues can form solids, and its carbon graphite, with no barrier": [0.65, 29, 650, 8700, 74000, 200000, 140000], "C left in broken ligands by its first dose": [0, 0, 0, 0, 0, 0, 0], "at_75_°C_where_the_cycles_give_no_growth": {"left_on_each_nm2": {"SiCH3*": 6.5, "Ru(CO)2*": 2.5, "Ru(CO)3*": 0.81, "CO*": 0.12}, "most_limiting_step": "CO* → CO(g), in the dose and purge of Ru3(CO)12. Its barrier on the bare face is 1.72 eV. Made ten times faster both ways, it raises the growth a few cycles later from 0.083 to 0.36, the most of 4 tried that pile up no residue. Over the last 20 of 200 more cycles the mean growth is 0.39 with that haste, and 0.086 without."}}, "RPBE": {"outcomes": {"50 °C": "no growth of RuSi, with solid C favoured", "75 to 450 °C": "unlimited growth, off the film's composition, with solid C favoured", "475 to 575 °C": "unlimited growth, off the film's composition", "600 to 625 °C": "unlimited growth", "650 °C": "unlimited growth, off the film's composition"}, "°C": [100, 150, 200, 250, 300, 350, 400], "Ru in a cycle": [12, 320, 5100, 49000, 150000, 140000, 140000], "Si in a cycle": [0, 0, 0.064, 1.1, 12, 100, 620], "Ru from the precursor alone, with no sink for its carbon": [10, 330, 5500, 53000, 150000, 140000, 140000], "Ru from the precursor alone, if its residues can form solids, and its carbon graphite, with no barrier": [10, 330, 5500, 53000, 150000, 140000, 140000], "C left in broken ligands by its first dose": [0, 0, 0, 0, 0, 0, 0], "at_50_°C_where_the_cycles_give_no_growth": {"left_on_each_nm2": {"SiCH3*": 6.5, "Ru(CO)2*": 3.5, "CO*": 0.069}, "most_limiting_step": "Ru(CO)* → Ru* + CO*, in the dose and purge of Ru3(CO)12. Its barrier on the bare face is 0.70 eV. Made ten times faster both ways, it raises the growth a few cycles later from 0.13 to 0.37, the most of 5 tried that pile up no residue. Over the last 20 of 200 more cycles the mean growth is 0.37 with that haste, and 0.13 without. It makes a bare adatom, which real growth may not need."}}, "rev-vdW-DF2, if every adsorbate crowds every other": {"50 °C": "no growth of RuSi", "75 to 225 °C": "no growth of RuSi, with solid C favoured", "250 to 600 °C": "unlimited growth, off the film's composition, with solid C favoured", "625 °C": "unlimited growth, with solid C favoured", "650 °C": "no growth of RuSi"}}, "one_simulated_cycle": {"about": "Cycle 100 of rev-vdW-DF2's simulation at 100 °C, on each nm². Only the largest amounts are given.", "doses": [{"dose": "Ru3(CO)12", "gases_given_off_less_taken_up": {"CO(g)": 2.4, "Ru3(CO)12(g)": -0.21}, "left_after_its_purge": {"SiCH3*": 6.5, "Ru(CO)2*": 1.7, "Ru(CO)3*": 0.9, "CH2C*": 0.84, "CO*": 0.076}, "change_in_solids": {"Ru(s)": 0.3}}, {"dose": "SiH3CH3", "gases_given_off_less_taken_up": {"CO(g)": 0.077, "H2(g)": 0.035, "SiH3CH3(g)": -0.014}, "left_after_its_purge": {"SiCH3*": 6.5, "Ru(CO)2*": 1.4, "Ru(CO)3*": 0.92, "CH2C*": 0.84, "CO*": 0.62}, "change_in_solids": {"Ru(s)": 0.31}}], "atoms_still_piling_up_in_each_cycle": {"H": 0.013}}, "simulated_window_up_to_400_°C": {"rev-vdW-DF2": "none", "r²SCAN+rVV10": "none", "optB88-vdW": "none", "RPBE": "none", "agreement": "No functional has one.", "rev-vdW-DF2, if every adsorbate crowds every other": "none"}}